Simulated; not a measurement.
{"formula": "LiAuI2", "space_group": "R-3m", "property": "band gap", "method": {"name": "HSE06, without phonons or spin–orbit coupling, but for the values that name the coupling", "program": "dft", "known_error": "In our tests on 150 semiconductors to which it gave 1 to 4 eV, HSE06 missed the measured gap by 0.3 eV on average, and was up to about 1 eV too narrow in ionic ones."}, "notes": ["HSE06's band edges were sought on its k-mesh, at points where the ground state's bands lie at or near their edges, and where its own levels pointed to a narrower gap. So a place that symmetry doesn't fix is usually taken from those bands, and is only rough.", "The change that spin–orbit coupling makes to the gap is from HSE06 made self-consistent with it.", "In our tests on 16 gaps under 4 eV, HSE06 with the coupling was 0.2 eV narrower than measured on average, and it can be 1 eV narrower in an ionic crystal.", "Coordinates of k are in the reciprocal axes of the conventional cell."], "structure": {"cell": {"a": 4.298, "c": 24.685}, "sites": [["Li", "3a", 0, 0, 0], ["Au", "3b", 0, 0, 0.5], ["I", "6c", 0, 0, 0.3965]], "relaxed_in": "r²SCAN+rVV10", "starting_structure": "a calculated one from the Alexandria database"}, "values": {"band_gap_eV": 3.19, "gap_type": "indirect", "valence_top_at": "near k = (0, 0.13, 1.17)", "conduction_bottom_at": "Γ", "least_direct_gap_eV": 3.48, "least_direct_gap_at": "Γ", "band_gap_with_spin_orbit_eV": 2.82, "least_direct_gap_with_spin_orbit_eV": 3.1}, "ground_state": {"method": "r²SCAN+rVV10", "program": "dft", "energy_above_hull_meV_per_atom": 104, "band_gap_eV": 2.5, "band_gap_with_spin_orbit_eV": 2.15, "magnetic_order": "none"}, "run_times": {"this_property": ["HSE06 single point with band energies, 2 runs (4 atoms): 3 s (32 k-points, bands at 1 k-point) and 16 s (81 k-points, bands at 3 k-points) on 16 vCPUs.", "HSE06+SOC single point with band energies (4 atoms, 32 k-points, bands at 1 k-point): 30 s on 16 vCPUs (Intel Xeon).", "Together these used 13 vCPU-minutes."]}}